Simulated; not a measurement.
{"series": "On α-AlF₃(01-12) at its sixfold site, one Al atom takes one NH₂ after another", "what_changes": "their number", "about": "These values are gathered from the members' own records, and the series may have further members that aren't given here. A pair of members is compared in the methods that have both. The methods disagree on it if two put it in opposite orders, each by more than any stated margin, and it's otherwise too close to tell if one is within that margin. Signs are counted likewise. A percentage is null where the mean size is within the margin. Agreement between methods doesn't show that they're right.", "quantities": [{"quantity": "the energy to take up the last ligand from its acid, in eV", "methods_and_checks": ["A model of a step in thermal atomic layer etching. Materials and reagents are varied systematically, so this pair needn't be a known or workable etch. Each value is the energy of its equation's right side less the left, so a large positive one is a very unfavourable step. What isn't in square brackets is a gas. Each gas is the one written molecule, though some would condense or form dimers, as those of Al and Ga do strongly. Plane-wave PAW DFT, with no zero-point terms. Learned potentials proposed the structures, r²SCAN+rVV10 converged them, and any other method is a single point on those. RPBE has no dispersion term, so can put a state that dispersion binds, as it does a large adsorbed molecule, far too high. This sort missed our check against the temperatures at which chlorosilanes and TiCl₄ begin to etch fluoride powders, which tests only an order. Over 17 cases, the energy of an atom's whole removal from one flat face in r²SCAN+rVV10 put 28 of 38 like pairs (74%) in the measured order, where the mark was 75% and chance gives 50%. Those cases rest on seven slabs, and no other ligand or sort of surface was tested. With two or more ligands on the atom, one search alone can miss a far lower form. "], "members": [{"member": "1", "note": "[surface] + NH₃ → [Al with 1 NH₂] + HF.", "r²SCAN+rVV10": 0.5, "HSE06-D3(BJ)": 0.38, "rev-vdW-DF2": 0.42, "RPBE": 0.59, "ωB97M-V": 0.44}, {"member": "2", "note": "[Al with 1 NH₂] + NH₃ → [Al with 2 NH₂] + HF. With 2 NH₂, 1 of the surface's own F has gone to a new site, and that state's energy includes this, on which the methods can differ much.", "r²SCAN+rVV10": 0.57, "HSE06-D3(BJ)": 0.47, "rev-vdW-DF2": 0.5, "RPBE": 0.68, "ωB97M-V": 0.52}, {"member": "3", "note": "[Al with 2 NH₂] + NH₃ → [Al with 3 NH₂] + HF. With 2 NH₂, 1 of the surface's own F has gone to a new site, and that state's energy includes this, on which the methods can differ much.", "r²SCAN+rVV10": 0.85, "HSE06-D3(BJ)": 0.75, "rev-vdW-DF2": 0.78, "RPBE": 1.04, "ωB97M-V": 0.79}], "agreement": {"margin": 0.03, "all methods but RPBE": {"on_each_member's_sign": {"agree": 3, "disagree": 0}, "on_each_pair's_order": {"agree": 3, "disagree": 0}}, "all methods": {"on_each_member's_sign": {"agree": 3, "disagree": 0}, "on_each_pair's_order": {"agree": 3, "disagree": 0}}, "HSE06-D3(BJ) against r²SCAN+rVV10": {"on_each_member's_sign": {"agree": 3, "disagree": 0}, "on_each_pair's_order": {"agree": 3, "disagree": 0}, "mean_difference": -0.107, "mean_absolute_difference_as_percent_of_the_mean_size": 16.7, "mean_absolute_difference_in_changes_between_members_as_percent_of_their_mean_size": 5.7}, "rev-vdW-DF2 against r²SCAN+rVV10": {"on_each_member's_sign": {"agree": 3, "disagree": 0}, "on_each_pair's_order": {"agree": 3, "disagree": 0}, "mean_difference": -0.0733, "mean_absolute_difference_as_percent_of_the_mean_size": 11.5, "mean_absolute_difference_in_changes_between_members_as_percent_of_their_mean_size": 2.9}, "ωB97M-V against r²SCAN+rVV10": {"on_each_member's_sign": {"agree": 3, "disagree": 0}, "on_each_pair's_order": {"agree": 3, "disagree": 0}, "mean_difference": -0.0567, "mean_absolute_difference_as_percent_of_the_mean_size": 8.9, "mean_absolute_difference_in_changes_between_members_as_percent_of_their_mean_size": 2.9}, "RPBE against r²SCAN+rVV10": {"on_each_member's_sign": {"agree": 3, "disagree": 0}, "on_each_pair's_order": {"agree": 3, "disagree": 0}, "mean_difference": 0.13, "mean_absolute_difference_as_percent_of_the_mean_size": 20.3, "mean_absolute_difference_in_changes_between_members_as_percent_of_their_mean_size": 28.6}}}, {"quantity": "the energy for the atom to leave with its ligands, in eV", "methods_and_checks": ["A model of a step in thermal atomic layer etching. Materials and reagents are varied systematically, so this pair needn't be a known or workable etch. Each value is the energy of its equation's right side less the left, so a large positive one is a very unfavourable step. What isn't in square brackets is a gas. Each gas is the one written molecule, though some would condense or form dimers, as those of Al and Ga do strongly. Plane-wave PAW DFT, with no zero-point terms. Learned potentials proposed the structures, r²SCAN+rVV10 converged them, and any other method is a single point on those. RPBE has no dispersion term, so can put a state that dispersion binds, as it does a large adsorbed molecule, far too high. This sort missed our check against the temperatures at which chlorosilanes and TiCl₄ begin to etch fluoride powders, which tests only an order. Over 17 cases, the energy of an atom's whole removal from one flat face in r²SCAN+rVV10 put 28 of 38 like pairs (74%) in the measured order, where the mark was 75% and chance gives 50%. Those cases rest on seven slabs, and no other ligand or sort of surface was tested. With two or more ligands on the atom, one search alone can miss a far lower form. "], "members": [{"member": "1", "note": "[Al with 1 NH₂] → [vacancy] + AlF₂(NH₂). In r²SCAN+rVV10 the vacancy can heal by 0.8 eV.", "r²SCAN+rVV10": 6.12, "HSE06-D3(BJ)": 5.72, "rev-vdW-DF2": 5.22, "RPBE": 3.57, "ωB97M-V": 5.9}, {"member": "2", "note": "[Al with 2 NH₂] → [vacancy] + AlF(NH₂)₂. With 2 NH₂, 1 of the surface's own F has gone to a new site, and that state's energy includes this, on which the methods can differ much. In r²SCAN+rVV10 the vacancy can heal by 0.8 eV.", "r²SCAN+rVV10": 6.58, "HSE06-D3(BJ)": 6.21, "rev-vdW-DF2": 5.72, "RPBE": 3.91, "ωB97M-V": 6.37}, {"member": "3", "note": "[Al with 3 NH₂] → [vacancy] + Al(NH₂)₃. In r²SCAN+rVV10 the vacancy can heal by 0.8 eV.", "r²SCAN+rVV10": 6.9, "HSE06-D3(BJ)": 6.55, "rev-vdW-DF2": 6.07, "RPBE": 4.02, "ωB97M-V": 6.7}], "agreement": {"margin": 0.03, "all methods but RPBE": {"on_each_member's_sign": {"agree": 3, "disagree": 0}, "on_each_pair's_order": {"agree": 3, "disagree": 0}}, "all methods": {"on_each_member's_sign": {"agree": 3, "disagree": 0}, "on_each_pair's_order": {"agree": 3, "disagree": 0}}, "HSE06-D3(BJ) against r²SCAN+rVV10": {"on_each_member's_sign": {"agree": 3, "disagree": 0}, "on_each_pair's_order": {"agree": 3, "disagree": 0}, "mean_difference": -0.373, "mean_absolute_difference_as_percent_of_the_mean_size": 5.7, "mean_absolute_difference_in_changes_between_members_as_percent_of_their_mean_size": 6.4}, "rev-vdW-DF2 against r²SCAN+rVV10": {"on_each_member's_sign": {"agree": 3, "disagree": 0}, "on_each_pair's_order": {"agree": 3, "disagree": 0}, "mean_difference": -0.863, "mean_absolute_difference_as_percent_of_the_mean_size": 13.2, "mean_absolute_difference_in_changes_between_members_as_percent_of_their_mean_size": 9.0}, "ωB97M-V against r²SCAN+rVV10": {"on_each_member's_sign": {"agree": 3, "disagree": 0}, "on_each_pair's_order": {"agree": 3, "disagree": 0}, "mean_difference": -0.21, "mean_absolute_difference_as_percent_of_the_mean_size": 3.2, "mean_absolute_difference_in_changes_between_members_as_percent_of_their_mean_size": 2.6}, "RPBE against r²SCAN+rVV10": {"on_each_member's_sign": {"agree": 3, "disagree": 0}, "on_each_pair's_order": {"agree": 3, "disagree": 0}, "mean_difference": -2.7, "mean_absolute_difference_as_percent_of_the_mean_size": 41.3, "mean_absolute_difference_in_changes_between_members_as_percent_of_their_mean_size": 42.3}}}, {"quantity": "the energy of the whole removal from this site, in eV", "methods_and_checks": ["A model of a step in thermal atomic layer etching. Materials and reagents are varied systematically, so this pair needn't be a known or workable etch. Each value is the energy of its equation's right side less the left, so a large positive one is a very unfavourable step. What isn't in square brackets is a gas. Each gas is the one written molecule, though some would condense or form dimers, as those of Al and Ga do strongly. Plane-wave PAW DFT, with no zero-point terms. Learned potentials proposed the structures, r²SCAN+rVV10 converged them, and any other method is a single point on those. RPBE has no dispersion term, so can put a state that dispersion binds, as it does a large adsorbed molecule, far too high. This sort missed our check against the temperatures at which chlorosilanes and TiCl₄ begin to etch fluoride powders, which tests only an order. Over 17 cases, the energy of an atom's whole removal from one flat face in r²SCAN+rVV10 put 28 of 38 like pairs (74%) in the measured order, where the mark was 75% and chance gives 50%. Those cases rest on seven slabs, and no other ligand or sort of surface was tested. With two or more ligands on the atom, one search alone can miss a far lower form. "], "members": [{"member": "1", "note": "[surface] + NH₃ → [vacancy] + AlF₂(NH₂) + HF. In r²SCAN+rVV10 the vacancy can heal by 0.8 eV.", "r²SCAN+rVV10": 6.62, "HSE06-D3(BJ)": 6.1, "rev-vdW-DF2": 5.64, "RPBE": 4.17, "ωB97M-V": 6.34}, {"member": "2", "note": "[surface] + 2 NH₃ → [vacancy] + AlF(NH₂)₂ + 2 HF. In r²SCAN+rVV10 the vacancy can heal by 0.8 eV.", "r²SCAN+rVV10": 7.65, "HSE06-D3(BJ)": 7.06, "rev-vdW-DF2": 6.64, "RPBE": 5.18, "ωB97M-V": 7.33}, {"member": "3", "note": "[surface] + 3 NH₃ → [vacancy] + Al(NH₂)₃ + 3 HF. In r²SCAN+rVV10 the vacancy can heal by 0.8 eV.", "r²SCAN+rVV10": 8.82, "HSE06-D3(BJ)": 8.16, "rev-vdW-DF2": 7.77, "RPBE": 6.33, "ωB97M-V": 8.46}], "agreement": {"margin": 0.03, "all methods but RPBE": {"on_each_member's_sign": {"agree": 3, "disagree": 0}, "on_each_pair's_order": {"agree": 3, "disagree": 0}}, "all methods": {"on_each_member's_sign": {"agree": 3, "disagree": 0}, "on_each_pair's_order": {"agree": 3, "disagree": 0}}, "HSE06-D3(BJ) against r²SCAN+rVV10": {"on_each_member's_sign": {"agree": 3, "disagree": 0}, "on_each_pair's_order": {"agree": 3, "disagree": 0}, "mean_difference": -0.59, "mean_absolute_difference_as_percent_of_the_mean_size": 7.7, "mean_absolute_difference_in_changes_between_members_as_percent_of_their_mean_size": 6.4}, "rev-vdW-DF2 against r²SCAN+rVV10": {"on_each_member's_sign": {"agree": 3, "disagree": 0}, "on_each_pair's_order": {"agree": 3, "disagree": 0}, "mean_difference": -1.01, "mean_absolute_difference_as_percent_of_the_mean_size": 13.2, "mean_absolute_difference_in_changes_between_members_as_percent_of_their_mean_size": 3.2}, "ωB97M-V against r²SCAN+rVV10": {"on_each_member's_sign": {"agree": 3, "disagree": 0}, "on_each_pair's_order": {"agree": 3, "disagree": 0}, "mean_difference": -0.32, "mean_absolute_difference_as_percent_of_the_mean_size": 4.2, "mean_absolute_difference_in_changes_between_members_as_percent_of_their_mean_size": 3.6}, "RPBE against r²SCAN+rVV10": {"on_each_member's_sign": {"agree": 3, "disagree": 0}, "on_each_pair's_order": {"agree": 3, "disagree": 0}, "mean_difference": -2.47, "mean_absolute_difference_as_percent_of_the_mean_size": 32.1, "mean_absolute_difference_in_changes_between_members_as_percent_of_their_mean_size": 1.8}}}, {"quantity": "the energy of the whole removal from the bulk crystal, in eV", "methods_and_checks": ["A model of a step in thermal atomic layer etching. Materials and reagents are varied systematically, so this pair needn't be a known or workable etch. Each value is the energy of its equation's right side less the left, so a large positive one is a very unfavourable step. What isn't in square brackets is a gas. Each gas is the one written molecule, though some would condense or form dimers, as those of Al and Ga do strongly. Plane-wave PAW DFT, with no zero-point terms. Learned potentials proposed the structures, r²SCAN+rVV10 converged them, and any other method is a single point on those. RPBE has no dispersion term, so can put a state that dispersion binds, as it does a large adsorbed molecule, far too high. This sort missed our check against the temperatures at which chlorosilanes and TiCl₄ begin to etch fluoride powders, which tests only an order. Over 17 cases, the energy of an atom's whole removal from one flat face in r²SCAN+rVV10 put 28 of 38 like pairs (74%) in the measured order, where the mark was 75% and chance gives 50%. Those cases rest on seven slabs, and no other ligand or sort of surface was tested. With two or more ligands on the atom, one search alone can miss a far lower form. "], "members": [{"member": "1", "note": "[Al's share of the crystal] + NH₃ → AlF₂(NH₂) + HF.", "r²SCAN+rVV10": 4.29, "HSE06-D3(BJ)": 3.93, "rev-vdW-DF2": 3.66, "RPBE": 2.66, "ωB97M-V": 4.07}, {"member": "2", "note": "[Al's share of the crystal] + 2 NH₃ → AlF(NH₂)₂ + 2 HF.", "r²SCAN+rVV10": 5.32, "HSE06-D3(BJ)": 4.9, "rev-vdW-DF2": 4.66, "RPBE": 3.68, "ωB97M-V": 5.07}, {"member": "3", "note": "[Al's share of the crystal] + 3 NH₃ → Al(NH₂)₃ + 3 HF.", "r²SCAN+rVV10": 6.49, "HSE06-D3(BJ)": 6.0, "rev-vdW-DF2": 5.78, "RPBE": 4.82, "ωB97M-V": 6.19}], "agreement": {"margin": 0.03, "all methods but RPBE": {"on_each_member's_sign": {"agree": 3, "disagree": 0}, "on_each_pair's_order": {"agree": 3, "disagree": 0}}, "all methods": {"on_each_member's_sign": {"agree": 3, "disagree": 0}, "on_each_pair's_order": {"agree": 3, "disagree": 0}}, "HSE06-D3(BJ) against r²SCAN+rVV10": {"on_each_member's_sign": {"agree": 3, "disagree": 0}, "on_each_pair's_order": {"agree": 3, "disagree": 0}, "mean_difference": -0.423, "mean_absolute_difference_as_percent_of_the_mean_size": 7.9, "mean_absolute_difference_in_changes_between_members_as_percent_of_their_mean_size": 5.9}, "rev-vdW-DF2 against r²SCAN+rVV10": {"on_each_member's_sign": {"agree": 3, "disagree": 0}, "on_each_pair's_order": {"agree": 3, "disagree": 0}, "mean_difference": -0.667, "mean_absolute_difference_as_percent_of_the_mean_size": 12.4, "mean_absolute_difference_in_changes_between_members_as_percent_of_their_mean_size": 3.6}, "ωB97M-V against r²SCAN+rVV10": {"on_each_member's_sign": {"agree": 3, "disagree": 0}, "on_each_pair's_order": {"agree": 3, "disagree": 0}, "mean_difference": -0.257, "mean_absolute_difference_as_percent_of_the_mean_size": 4.8, "mean_absolute_difference_in_changes_between_members_as_percent_of_their_mean_size": 3.6}, "RPBE against r²SCAN+rVV10": {"on_each_member's_sign": {"agree": 3, "disagree": 0}, "on_each_pair's_order": {"agree": 3, "disagree": 0}, "mean_difference": -1.65, "mean_absolute_difference_as_percent_of_the_mean_size": 30.7, "mean_absolute_difference_in_changes_between_members_as_percent_of_their_mean_size": 1.8}}}]}